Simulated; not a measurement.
{"formula": "Pu2Pt2In", "space_group": "P4/mbm", "property": "altermagnetism and spin splitting", "method": {"name": "r²SCAN", "program": "dft", "known_error": "Its classing of a given order agreed with a second analysis for all 137 antiferromagnets in our tests, so it is as sure as the calculated order and structure."}, "notes": ["These values belong to the calculated collinear order, which may well not be the real one, and another order would have others.", "The values leave out spin–orbit coupling.", "The remaining notes are on the crystal's structure and ground state.", "A partly filled 5f shell has several states in r²SCAN, and a calculation can end in one that is up to 0.1 eV per atom above the lowest, with another gap and another ranking of the magnetic orders. In our tests, r²SCAN's volumes for metals with moments on plutonium ran from 6% too small to 10% too large.", "The moments on plutonium are the spins alone, without the orbital moment, which opposes the spin and is usually as large or larger. The real moments on plutonium, and their order, may be quite different, and in many such metals they vanish. With five 5f electrons plutonium's real moment is about 1 μB at most, and with six it is zero, so a larger spin here doesn't mean a larger real moment.", "DFT can miss strong correlation in the 5f bands of plutonium, so the real states at the Fermi level may be quite different.", "r²SCAN can give a metal moments that are too large, or that the real one lacks, and can choose the wrong order."], "caution": "The crystal's structure or ground state is in some doubt; see the notes after the results.", "structure": {"cell": {"a": 7.718, "c": 3.827}, "sites": [["Pu", "4g", 0.1737, 0.6737, 0], ["Pt", "4h", 0.3697, 0.8697, 0.5], ["In", "2b", 0, 0, 0.5]], "relaxed_in": "r²SCAN", "starting_structure": "a calculated one from the Materials Project"}, "values": {"is_altermagnet": false, "largest_spin_moment_within_a_sphere_μB": 4.8, "best_other_order_less_best_altermagnet_meV_per_magnetic_atom": -54}, "ground_state": {"method": "r²SCAN", "program": "dft", "energy_above_hull_meV_per_atom": 1, "magnetic_order": "antiferromagnetic"}, "notes_on_the_results": {"notes": ["In the calculated order, spins are opposed in all of the Pu–Pu pairs at 3.79 Å and in all at 3.83 Å. The real crystal's pattern can be another.", "It isn't an altermagnet, since a translation takes one spin's atoms to the other's, which makes the two spins' bands the same at every k-point. Of the orders that were searched, the best altermagnet lies 54 meV per Pu higher. That compares the best order of each sort on the structure and k-points of the search's rougher runs, and so leaves out what each gains by relaxing.", "The remaining notes are on the crystal's structure and ground state.", "In its magnetic order, a distortion strains the crystal by up to 0.5% and shifts atoms by up to 0.02 Å, which is averaged out in the structure that is given.", "Spin–orbit coupling takes the ground state's density of states at the Fermi level from 1.02 to 1.67 per eV per atom. So large a change may come from a sharp peak, and is then unreliable."]}}